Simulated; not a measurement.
{"formula": "Pa6P2Te3S", "space_group": "C2/m", "property": "plasma frequency and Fermi velocity", "method": {"name": "r²SCAN+rVV10", "program": "The DFT code and BoltzTraP2 26.3.1", "known_error": "In our tests on 28 metals, its plasma frequencies missed the measured ones by 13% in the median and were mostly too high, most of all in the magnets Fe and FeSn, at 1.7 and 2.6 times the measured."}, "notes": ["BoltzTraP2 interpolated the bands from 1539 irreducible k-points. The sums over the Fermi surface are at 300 K, without spin–orbit coupling. The plasma frequency is Drude's, unscreened. All electrons are taken to have one mean free path λ, which isn't calculated. Correlations that make electrons heavier are left out.", "In reality an actinide's 5f bands are much changed by spin–orbit coupling and by correlation, which are left out, so these figures are only a rough guide wherever those bands reach the Fermi level.", "The remaining notes are on the crystal's structure and ground state.", "Few compounds of Pa have been made, so a missing competing phase is likelier than usual.", "DFT can miss strong correlation in the 5f bands of protactinium, so the real states at the Fermi level may be quite different."], "structure": {"cell": {"a": 7.01, "b": 12.153, "c": 7.373, "beta": 108.51}, "sites": [["Pa", "4i", 0.236, 0, 0.2028], ["Pa", "8j", 0.233, 0.3339, 0.2015], ["P", "4g", 0, 0.1662, 0], ["Te", "2c", 0, 0, 0.5], ["Te", "4h", 0, 0.332, 0.5], ["S", "2b", 0, 0.5, 0]], "relaxed_in": "r²SCAN+rVV10", "starting_structure": "a calculated one from the Alexandria database"}, "values": {"plasma_frequency_eV": 2.7, "rms_fermi_velocity_1e5_m_per_s": 2.11, "resistivity_times_mean_free_path_1e-16_ohm_m2": 14.8, "lowest_plasma_frequency_eV": 2.04, "highest_plasma_frequency_eV": 3.0, "resistivity_times_mean_free_path_along_best_axis_1e-16_ohm_m2": 12.0, "resistivity_times_mean_free_path_along_worst_axis_1e-16_ohm_m2": 25.3}, "ground_state": {"method": "r²SCAN+rVV10", "program": "dft", "energy_above_hull_meV_per_atom": 28, "magnetic_order": "none"}, "notes_on_the_results": {"notes": ["The plasma frequency is 3.00 eV along a, 2.95 along b and 2.04 normal to the ab plane, with a root mean square of 2.70. On their own k-mesh, these sums have 1.56 states per eV and atom at the Fermi level.", "The resistivity times λ is 12.0 × 10⁻¹⁶ Ω m² along a, 12.4 along b and 25.3 normal to the ab plane, with a harmonic mean of 14.8."]}, "run_times": {"this_property": ["r²SCAN+rVV10 single point with band energies, 8 runs (12 atoms, 180 k-points): from 24 s (bands at 88 k-points) to 61 s (bands at 769 k-points) on 16 vCPUs (Intel Xeon), summing to 5.6 min.", "BoltzTraP2, band interpolation and Boltzmann transport, 4 runs (12 atoms, 14 bands): from 3 s (88 irreducible k-points) to 11 s (1,539 irreducible k-points) on 4 vCPUs (AMD EPYC), summing to 21 s.", "Together these used 91 vCPU-minutes."]}}